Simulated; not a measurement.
{"formula": "Cs2SnS3", "space_group": "C2/m", "property": "refractive index and optical absorption", "method": {"name": "r²SCAN+rVV10 by independent particles, moved to HSE06's gap, without excitons, local fields, phonons or spin–orbit coupling", "program": "dft", "known_error": "In our tests on 54 crystals with direct gaps over 1.2 eV, it missed the refractive index measured below the gap by 3% on average, while Abbe numbers were about a quarter too high, and absorption near the edge was often only half the measured."}, "notes": ["The onsets share the error of HSE06's gap. In our tests on 150 semiconductors to which it gave 1 to 4 eV, HSE06 missed the measured gap by 0.3 eV on average, and was up to about 1 eV too narrow in ionic ones.", "The remaining notes are on the crystal's structure and ground state.", "The gap in r²SCAN+rVV10 is typically 20 to 30% too narrow, by our tests."], "values": {"refractive_index_at_long_wavelengths": 1.97, "electronic_permittivity": 3.89, "refractive_index_at_589_nm": 2.05, "refractive_index_at_589_nm_by_polarisation": {"along b": 1.96, "at 48° from a": 2.08, "at 13° from c": 2.09}, "birefringence_at_long_wavelengths": 0.112, "birefringence_at_589_nm": 0.133, "abbe_number": 17, "onset_of_direct_absorption_at_1_per_μm_eV": 3.68, "onset_above_band_gap_eV": 0.17, "onset_of_direct_absorption_at_10_per_μm_eV": 4.03, "direct_absorption_at_589_nm_per_μm": 0, "efficiency_of_an_ideal_solar_cell_0.5_μm_thick_by_direct_absorption_percent": 0.6}, "structure": {"cell": {"a": 14.172, "b": 7.244, "c": 10.157, "beta": 124.76}, "sites": [["Cs", "4i", 0.0808, 0, 0.3609], ["Cs", "4i", 0.307, 0, 0.1848], ["Sn", "4i", 0.3787, 0, 0.811], ["S", "4g", 0, 0.25, 0], ["S", "4i", 0.1995, 0, 0.7726], ["S", "4i", 0.3862, 0, 0.5869]], "relaxed_in": "r²SCAN+rVV10", "starting_structure": "a calculated one, made by putting other elements into a structure from the Materials Project or the Crystallography Open Database and relaxing it with the learned potential PET-OMat"}, "ground_state": {"method": "r²SCAN+rVV10", "program": "dft", "energy_above_hull_meV_per_atom": 0, "magnetic_order": "none"}, "notes_on_the_results": {"notes": ["Every transition is moved up by 0.68 eV, which makes the least direct gap 3.51 eV, as in HSE06. That is also its band gap.", "The transition across r²SCAN+rVV10's least direct gap, at Γ, is forbidden or nearly so: its Kane energy 2|p|²/m is under 0.01 eV. The first transition at that point whose mean Kane energy is 1 eV or more lies 0.15 eV higher.", "Some polarisation reaches 1 per μm at 3.65 eV, and at 3.80 eV all of them do, a spread of 0.15 eV. The first polarisation lies along b and the last at 6° from c, 90° apart.", "Up to 11 eV, the mean ε₂, smoothed by 0.1 eV, has peaks of 3.1 at 4.9 eV, 5.5 at 6.0 eV, 7.6 at 6.9 eV and 5.7 at 7.7 eV."]}, "run_times": {"this_property": ["HSE06 single point with band energies (12 atoms, 30 k-points, bands at 5 k-points): 20 s on 16 vCPUs (AMD EPYC).", "r²SCAN+rVV10 single point with independent-particle optics (12 atoms, 45 k-points, 123 bands, k·p interpolation between the k-points): 79 s on 4 vCPUs (Intel Xeon).", "r²SCAN+rVV10 single point with independent-particle optics (12 atoms, 45 k-points, 1 k-point for the optics, 30 empty bands): 27 s on 4 vCPUs (AMD EPYC).", "Together these used 12 vCPU-minutes."]}}